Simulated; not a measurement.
{"material": "Two layers of CdI₂-type PbBr₂, parallel", "series": ["One layer on CdI₂-type PbBr₂, parallel, on a common lattice: the upper layer changes", "CdI₂-type PbBr₂ on one layer, parallel, on a common lattice: the lower layer changes", "Bilayers of one compound, octahedral (T), with a centre of inversion: the compound changes"], "method": "Plane-wave PAW DFT in VASP, with static nuclei and a dipole correction, for a free-standing stack. It's relaxed in r²SCAN+rVV10 at 380 eV and 9×9 k-points, and again in each of rev-vdW-DF2, optB86b-vdW and LDA, on that method's own lattice. The lattice is the lone layer's. HSE06-D3(BJ) gives single points on the r²SCAN+rVV10 structures, at 350 eV and 6×6 k-points. Levels are generalised Kohn–Sham ones, on the mesh and the lines of symmetry, or for HSE06 on its mesh and at the main method's edges and valleys. Spin–orbit coupling is left out unless it's named, and starts with spin were tried in r²SCAN+rVV10. Each layer's type of structure is assumed, and it may never have been made in that form. The whole upper layer is shifted along the cell's long diagonal, and at each shift only its mean place in the plane is held. Each stacking keeps its symmetry, which in the hollows is threefold. Barriers and stresses are read from a Fourier series through those energies and slopes. Real bilayers switch by moving their walls, so the barrier gives no coercive field. The FFT grids are set by hand, so that compared runs share them, and VASP warns wherever one is under its accurate size.", "definitions": "In the eclipsed stacking the facing anions lie over each other, and the hollow ones are a third and two thirds of the cell's long diagonal from it. A stacking's letters are its planes' sites from the bottom, with capitals for the anions and a space between layers. Two layers are parallel if the sites run the same way from the first plane of each to its second. The binding energy is against the layers alone on the same lattice, per area of one interface, and a spacing is between the facing planes of atoms.", "known_errors": ["Against measurements, r²SCAN+rVV10's mean absolute error, as a share of their mean, is 16% for the steps of BN's and four dichalcogenides' parallel stacks of 2 to 6 layers (chiefly Wang et al., arXiv:2108.07659, and Cao et al., arXiv:2407.20303; 14 values, mostly too low; 18% in changes between like cases, with 13 of 16 the right way; mark met); 2.8% for a BN bilayer's steps up to 1.7 GPa (arXiv:2609.30491; 5 values, mostly too high; 13% in changes between like cases, with 10 of 10 the right way; mark met); 6% for the splittings at K between the layers of WSe₂ (2 values; 36% in changes between like cases, with 1 of 1 the right way; mark met); 7% for bilayers' shear modes (10 values, mostly too low; 29% in changes between like cases, with 4 of 4 the right way; mark met); 6% for their breathing modes (7 values, mostly too low; 48% in changes between like cases, with 5 of 5 the right way; mark met); 51% for a shear wall's width in WS₂ (Weston et al., arXiv:1911.12664, who don't define it; 1 value, too high; mark missed); 0.3% for hexagonal layers' lattice constants, against their bulk crystals' (11 values, mostly too high; 2.2% in changes between like cases, with 53 of 53 the right way; mark met); 1.6% for the distances between layers' middles, against their bulk crystals' (13 values, mostly too high; 3.4% in changes between like cases, with 67 of 67 the right way; mark met). The marks are our own, and were set beforehand.", "Barriers and binding energies weren't checked against measurements. In an early sample of these bilayers, the bridge's energy differs from the RPA's by 6% (40 cases, and 30% at worst) in r²SCAN+rVV10, and by 77% (40 cases, mostly above, and 124% at worst) in HSE06-D3(BJ). Neither the RPA nor HSE06-D3(BJ) has its own spacings, on which that energy depends steeply.", "The LDA has no long-range dispersion. Its binding energies in an early sample of bilayers differ from r²SCAN+rVV10's by 34% (144 cases, mostly below, and 50% at worst).", "In an early sample, Quantum ESPRESSO differs from VASP by 7% (47 cases, mostly below, and at worst −9.9 against +1.9 mV) in the step, and 11% (56 cases, mostly below, and 18% at worst) in the bridge's energy. Each such percentage is the sum of the differences' sizes over the sum of the values'. A later case can differ by more than the sample's worst.", "A Janus layer's own step differs between the codes through Quantum ESPRESSO's potentials, which were made for PBE. In one MoSSe layer its step is 11% under VASP's with PseudoDojo's and 5% over with SG15's, while harder potentials move VASP's by under 2%.", "Band edges and gaps weren't checked against measurements. These methods' gaps, HSE06's included, are usually under a free layer's quasiparticle gap."], "layers_from_the_bottom": [{"layer": "CdI₂-type PbBr₂", "structure": "octahedral (T)", "r²SCAN+rVV10": {"own_lattice_constant_A": 4.375, "strain_percent": 0.0, "size_of_its_own_step_V": 0.0}}], "symmetry": "The pair has a centre of inversion at every shift, so no stacking has a dipole, and it isn't a sliding ferroelectric.", "lattice_constant_A": {"r²SCAN+rVV10": 4.375, "rev-vdW-DF2": 4.374, "optB86b-vdW": 4.352, "LDA": 4.282}, "binding_energy_in_the_lower_hollow_meV_per_A2": {"r²SCAN+rVV10": 10.31, "LDA": 7.78}, "stackings": {"first hollow": {"sites": "AbC AbC", "spacing_A": {"r²SCAN+rVV10": 2.987, "rev-vdW-DF2": 2.942, "optB86b-vdW": 2.942, "LDA": 2.756}, "upward_force_left_on_the_upper_layer_eV_per_A_per_cell": {"HSE06-D3(BJ)": -0.05}, "shear_mode_of_rigid_layers_per_cm": {"r²SCAN+rVV10": 12.9, "rev-vdW-DF2": 13.2, "optB86b-vdW": 13.3, "LDA": 15.0}, "breathing_mode_of_rigid_layers_per_cm": {"r²SCAN+rVV10": 21.9, "rev-vdW-DF2": 21.7, "optB86b-vdW": 22.1, "LDA": 24.5}, "gap_eV": {"r²SCAN+rVV10": 3.03, "rev-vdW-DF2": 2.59, "rev-vdW-DF2 with spin–orbit coupling": 2.186, "optB86b-vdW": 2.653, "LDA": 2.36, "HSE06": 3.498}, "valence_and_conduction_edges_against_the_vacuum_above_eV": {"r²SCAN+rVV10": [-7.166, -4.136], "rev-vdW-DF2": [-7.058, -4.468], "rev-vdW-DF2 with spin–orbit coupling": [-7.019, -4.833], "optB86b-vdW": [-7.018, -4.365], "LDA": [-6.873, -4.514], "HSE06": [-7.505, -4.006]}, "their_places": {"r²SCAN+rVV10": ["K, with 50% and 50% on the layers from the bottom", "Γ, with 50% and 50% on the layers from the bottom"], "rev-vdW-DF2 with spin–orbit coupling": ["K, with 50% and 50% on the layers from the bottom", "Γ, with 50% and 50% on the layers from the bottom"], "HSE06": ["K, with 50% and 50% on the layers from the bottom", "Γ, with 50% and 50% on the layers from the bottom"]}}, "second hollow": {"sites": "AbC BcA", "energy_over_the_first_hollow_meV_per_cell": {"r²SCAN+rVV10": -4.05, "rev-vdW-DF2": 1.87, "optB86b-vdW": 1.53, "LDA": 2.44, "HSE06-D3(BJ)": 1.95}, "spacing_A": {"r²SCAN+rVV10": 2.987, "rev-vdW-DF2": 2.984, "optB86b-vdW": 2.983, "LDA": 2.802}, "upward_force_left_on_the_upper_layer_eV_per_A_per_cell": {"HSE06-D3(BJ)": -0.037}, "shear_mode_of_rigid_layers_per_cm": {"r²SCAN+rVV10": 13.3, "rev-vdW-DF2": 12.4, "optB86b-vdW": 12.6, "LDA": 13.8}, "breathing_mode_of_rigid_layers_per_cm": {"r²SCAN+rVV10": 22.4, "rev-vdW-DF2": 21.8, "optB86b-vdW": 22.3, "LDA": 24.2}, "gap_eV": {"r²SCAN+rVV10": 3.098, "rev-vdW-DF2": 2.647, "rev-vdW-DF2 with spin–orbit coupling": 2.242, "optB86b-vdW": 2.701, "LDA": 2.437, "HSE06": 3.567}, "valence_and_conduction_edges_against_the_vacuum_above_eV": {"r²SCAN+rVV10": [-7.196, -4.099], "rev-vdW-DF2": [-7.079, -4.432], "rev-vdW-DF2 with spin–orbit coupling": [-7.04, -4.798], "optB86b-vdW": [-7.033, -4.332], "LDA": [-6.905, -4.468], "HSE06": [-7.54, -3.973]}, "their_places": {"r²SCAN+rVV10": ["0.75 of the way from Γ to K, with 50% and 50% on the layers from the bottom", "Γ, with 50% and 50% on the layers from the bottom"], "rev-vdW-DF2 with spin–orbit coupling": ["0.67 of the way from Γ to K, with 50% and 50% on the layers from the bottom", "Γ, with 50% and 50% on the layers from the bottom"], "HSE06": ["0.75 of the way from Γ to K, with 50% and 50% on the layers from the bottom", "Γ, with 50% and 50% on the layers from the bottom"]}}, "bridge": {"sites": "midway between the hollows", "energy_over_the_first_hollow_meV_per_cell": {"r²SCAN+rVV10": 17.95, "LDA": 22.08, "HSE06-D3(BJ)": 27.01}, "spacing_A": {"r²SCAN+rVV10": 3.166, "LDA": 2.98}, "upward_force_left_on_the_upper_layer_eV_per_A_per_cell": {"HSE06-D3(BJ)": -0.044}}, "eclipsed": {"sites": "AbC CaB", "energy_over_the_first_hollow_meV_per_cell": {"r²SCAN+rVV10": 74.34, "LDA": 68.25, "HSE06-D3(BJ)": 108.74}, "spacing_A": {"r²SCAN+rVV10": 3.854, "rev-vdW-DF2": 3.79, "optB86b-vdW": 3.77, "LDA": 3.642}, "upward_force_left_on_the_upper_layer_eV_per_A_per_cell": {"HSE06-D3(BJ)": -0.041}}}, "sliding_between_the_hollows": {"methods_agree_on_the_lower_hollow": "no", "barrier_from_the_lower_hollow_meV_per_cell": {"r²SCAN+rVV10": 22.06, "LDA": 22.09}, "barrier_from_the_lower_hollow_meV_per_A2": {"r²SCAN+rVV10": 1.331, "LDA": 1.391}, "barrier_from_the_higher_hollow_meV_per_cell": {"r²SCAN+rVV10": 18.0, "LDA": 19.65}, "largest_shear_stress_out_of_the_lower_hollow_MPa": {"r²SCAN+rVV10": 264.0, "LDA": 297.0}}, "r²SCAN+rVV10_along_the_long_diagonal": {"shift_from_the_eclipsed_stacking_A": [0.0, 1.263, 2.526, 3.157, 3.789, 4.42, 5.052, 6.315], "energy_meV_per_cell": [74.34, 52.1, 0.0, 11.23, 17.95, 8.69, -4.05, 51.38], "spacing_A": [3.854, 3.538, 2.987, 3.094, 3.166, 3.099, 2.987, 3.537]}, "r²SCAN+rVV10_structure_in_the_second_hollow": {"cell_A": [[3.7889, -2.1875, 0.0], [3.7889, 2.1875, 0.0], [0.0, 0.0, 24.0]], "fractional_positions": {"Br": "0.0000 0.0000 0.2966; 0.6667 0.6667 0.4378; 0.3333 0.3333 0.5622; 0.0000 0.0000 0.7034", "Pb": "0.3333 0.3333 0.3673; 0.6667 0.6667 0.6327"}}, "run_times": ["r²SCAN+rVV10 relaxation in VASP, 6 runs (3 to 6 atoms): 58 to 229 s each on 8 vCPUs (AMD EPYC, Intel Xeon).", "r²SCAN+rVV10 relaxation in VASP, 6 runs (6 atoms): 359 to 619 s each on 16 vCPUs (AMD EPYC, Intel Xeon).", "r²SCAN+rVV10 single point and bands in VASP, 2 runs (6 atoms): 151 to 156 s each on 16 vCPUs (AMD EPYC).", "r²SCAN+rVV10 single points in VASP, 2 runs (6 atoms): 885 to 901 s each on 8 vCPUs (AMD EPYC).", "rev-vdW-DF2 relaxation in VASP, 10 runs (3 to 6 atoms): 43 to 320 s each on 8 vCPUs (AMD EPYC, Intel Xeon).", "rev-vdW-DF2 single point and bands in VASP, 2 runs (6 atoms): 143 to 148 s each on 8 vCPUs (AMD EPYC).", "rev-vdW-DF2 single point and bands with spin–orbit coupling in VASP, 2 runs (6 atoms): 301 to 460 s each on 16 vCPUs (AMD EPYC).", "rev-vdW-DF2 single points in VASP, 2 runs (6 atoms): 192 to 372 s each on 8 vCPUs (AMD EPYC, Intel Xeon).", "optB86b-vdW relaxation in VASP, 10 runs (3 to 6 atoms): 56 to 533 s each on 8 vCPUs (AMD EPYC, Intel Xeon).", "optB86b-vdW single point and bands in VASP, 2 runs (6 atoms): 126 to 183 s each on 8 vCPUs (AMD EPYC).", "optB86b-vdW single points in VASP, 2 runs (6 atoms): 278 to 297 s each on 8 vCPUs (AMD EPYC).", "LDA relaxation in VASP, 10 runs (3 to 6 atoms): 16 to 489 s each on 8 vCPUs (AMD EPYC, Intel Xeon).", "LDA single point and bands in VASP, 2 runs (6 atoms): 67 to 93 s each on 8 vCPUs (AMD EPYC, Intel Xeon).", "LDA single points in VASP, 2 runs (6 atoms): 144 to 190 s each on 8 vCPUs (AMD EPYC).", "HSE06-D3(BJ) single point in VASP, 4 runs (6 atoms): 415 to 777 s each on 32 vCPUs (AMD EPYC, Intel Xeon).", "r²SCAN+rVV10 single points with spin in VASP, 2 runs (6 atoms): 656 to 702 s each on 8 vCPUs (AMD EPYC).", "r²SCAN+rVV10 single points of the layers, together and alone, in VASP, 2 runs (6 atoms): 235 to 276 s each on 8 vCPUs (AMD EPYC)."]}